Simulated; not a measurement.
{"formula": "SrMg3(CO3)4", "space_group": "R32", "property": "dielectric response", "method": {"name": "r²SCAN perturbation theory, at 0 K", "program": "dft", "known_error": "In our tests against measurements, in r²SCAN, electronic permittivities of main-group and closed-shell compounds were typically 4% too high (65 crystals), and static ones under 20 were 4% off (85, mostly measured at room temperature)."}, "notes": ["The indices and the reflectance, at normal incidence, hold well below the gap and above the vibrations, and the polarisability is by Clausius and Mossotti's relation. A single permittivity is a mean over directions, and the single index and the reflectance follow from the mean electronic permittivity. The principal indices are listed lowest first, and the birefringence is their spread.", "Tensors have x along a and y in the plane of a and b, and a Born tensor is that of the atom at its site's listed position, with a row for each direction of the field. An element's sites are numbered in the structure's order.", "The listed frequencies are harmonic, at Γ and transverse, with each degenerate set given once. Stability away from Γ wasn't calculated.", "The static permittivity is for a cell that keeps its shape, so it leaves out any part from a piezoelectric strain.", "The remaining notes are on the crystal's structure and ground state.", "The gap in r²SCAN is typically 20 to 30% too narrow, by our tests."], "structure": {"cell": {"a": 9.576, "c": 7.902}, "sites": [["Sr", "3a", 0, 0, 0], ["Mg", "9d", 0.5466, 0, 0], ["C", "3b", 0, 0, 0.5], ["C", "9e", 0.4517, 0, 0.5], ["O", "9e", 0.5874, 0, 0.5], ["O", "9e", 0.8654, 0, 0.5], ["O", "18f", 0.0124, 0.2131, 0.1899]], "relaxed_in": "r²SCAN", "starting_structure": "a calculated one from the Alexandria database"}, "values": {"static_permittivity": 9.61, "electronic_permittivity": 2.63, "ionic_permittivity": 6.98, "refractive_index": 1.62, "principal_refractive_indices": [1.513, 1.675, 1.675], "birefringence": 0.161, "reflectance_below_the_gap": 0.056, "electronic_polarisability_Å3_per_formula_unit": 17.6, "static_permittivity_tensor": [[7.79, 0, 0], [0, 7.79, 0], [0, 0, 13.3]], "electronic_permittivity_tensor": [[2.8, 0, 0], [0, 2.8, 0], [0, 0, 2.29]], "born_charges_e": [{"site": "Sr", "mean": 2.46, "tensor": [[2.47, 0, 0], [0, 2.47, 0], [0, 0, 2.43]]}, {"site": "Mg", "mean": 2.3, "tensor": [[2.39, 0, 0], [0, 2.37, -0.02], [0, 0.04, 2.12]]}, {"site": "C1", "mean": 2.21, "tensor": [[3.08, 0, 0], [0, 3.08, 0], [0, 0, 0.46]]}, {"site": "C2", "mean": 2.19, "tensor": [[2.93, 0, 0], [0, 3.11, 0.42], [0, 0.25, 0.54]]}, {"site": "O1", "mean": -1.53, "tensor": [[-2.45, 0, 0], [0, -1.23, -0.09], [0, -0.05, -0.9]]}, {"site": "O2", "mean": -1.51, "tensor": [[-2.52, 0, 0], [0, -1.12, -0.16], [0, -0.1, -0.89]]}, {"site": "O3", "mean": -1.5, "tensor": [[-2.44, 0.07, -0.16], [0.08, -1.16, -0.14], [-0.14, -0.17, -0.92]]}], "infrared_active_frequencies_cm-1": [38, 88, 151, 162, 167, 184, 207, 230, 237, 250, 274, 281, 285, 313, 325, 343, 375, 376, 400, 696, 715, 725, 739, 850, 867, 879, 1117, 1429, 1448, 1517, 1531], "permittivity_that_each_adds": [2.82, 0.73, 0.01, 0.03, 0.03, 0.05, 0.27, 0.37, 0.18, 0.02, 0.07, 0.34, 0.05, 0.0, 0.14, 0.67, 0.16, 0.24, 0.36, 0.0, 0.0, 0.0, 0.01, 0.03, 0.0, 0.01, 0.01, 0.25, 0.02, 0.0, 0.11], "other_optical_frequencies_cm-1": [163, 296, 413, 715, 1101, 1127, 1459], "highest_polar_longitudinal_frequency_cm-1": 1627}, "ground_state": {"method": "r²SCAN", "program": "dft", "energy_above_hull_meV_per_atom": 13, "magnetic_order": "none"}, "notes_on_the_results": {"notes": ["Of the 6.98 that the ions add to the mean permittivity, 2.82 comes from the vibration at 38 cm⁻¹ (kinetic energy 50% O and 41% Sr), 0.73 from that at 88 cm⁻¹ (50% Sr and 40% O) and 0.67 from that at 343 cm⁻¹ (64% O and 32% Mg). The polar vibrations' mean frequency, weighted by what each adds and taken over inverse squares, is 57 cm⁻¹.", "The lowest optical vibration's kinetic energy is 50% O and 41% Sr, and the highest one's 73% C and 27% O."]}, "run_times": {"this_property": ["r²SCAN DFPT Γ-point phonons, permittivity and Born charges with their ground state (20 atoms, 54 k-points, further k-points of its own for the field's response): 36 s on 16 vCPUs (AMD EPYC)."]}}